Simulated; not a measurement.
{"formula": "Cs(NH3)NH2", "space_group": "Pnma", "property": "point defect", "of": {"defect": "interstitial Cu"}, "method": {"name": "r²SCAN supercell at one k-point, searched from several starting structures in PBEsol, relaxed in VASP, given its energies by single points in our DFT code, corrected for its size, and set against HSE06's band edges", "program": "VASP 6.6.1 for the supercells' structures, with our DFT code for their energies, our DFT code for the band edges and the permittivity, and pydefect 0.10.1 for the correction", "known_error": "Twenty-nine levels of Ti to Cu, nearly all in tetrahedral semiconductors, were 0.2 eV from measured ones on average, but both in gaps of over 3.5 eV were 0.8 too high; formation energies were 0.5 eV off for Schottky and Frenkel pairs, nearly all in halides, and a like calculation of neutral oxygen vacancies was 0.8 eV off. All those tests but the oxygen vacancies' had VASP's energies for the supercells, and not our DFT code's. The cells weren't relaxed again in our DFT code, which would usually change the energies only slightly."}, "notes": ["Charges from +3 to −1 were calculated, in a supercell of 128 atoms whose images lie 12.2 Å apart. There, at one mean-value k-point, away from Γ, VASP relaxed 16 defect structures with PBEsol, and then, with r²SCAN, the best at each charge that the defect held. A relaxation stops, often at its first step in the second functional, once it is predicted to gain under 4 meV more in the first or 8 meV in the second, and that gain is counted. One that runs out of steps may have up to 50 meV left. The size correction (after Kumagai and Oba) uses a static permittivity of 5.5 to 9.7 by axis.", "Only its likeliest places were calculated, so a lower one may have been missed. Only the nearest neighbours are listed, so longer bonds may be left out. HSE06 often makes so wide a gap too narrow, by a few tenths of an eV or, in the widest, by over 2 eV, so levels may lie further from one edge or both than is given, and one just inside the true gap may be missed. The edges' error also passes into the formation energies of charged states, and of those with a shallow or localised carrier.", "The remaining notes are on the crystal's structure and ground state.", "The gap in r²SCAN is typically 20 to 30% too narrow, by our tests."], "caution": "The crystal's structure or ground state is in some doubt; see the notes after the results.", "structure": {"cell": {"a": 7.167, "b": 5.336, "c": 9.915}, "sites": [["Cs", "4c", 0.2205, 0.25, 0.071], ["N", "4c", 0.1426, 0.25, 0.376], ["N", "4c", 0.4945, 0.25, 0.7398], ["H", "4c", 0.1252, 0.25, 0.4784], ["H", "4c", 0.1362, 0.25, 0.756], ["H", "4c", 0.2849, 0.25, 0.3667], ["H", "8d", 0.0488, 0.5933, 0.2928]], "relaxed_in": "r²SCAN", "starting_structure": "a calculated one from the Materials Project"}, "values": {"host_band_gap_eV": 3.93, "stable_charges": [1, -1], "transition_levels": [{"charges": "+1/-1", "above_valence_band_eV": 3.59, "below_conduction_band_eV": 0.34}], "formation_energy_with_fermi_level_at_valence_band_top_eV": {"+1": -1.1, "-1": 6.09}, "formation_energy_with_fermi_level_in_mid_gap_eV": 0.87, "growth_for_these_energies": {"chemical_potentials_from_elements_at_0_K_eV": {"Cu": -0.01}, "in_equilibrium_with": ["solid Cs₃(NH₃)₂(NH₂)₃ (structure by analogy)", "solid CsCuH₂ from our own calculations", "solid Cs₃(NH₃)₄H₃ (structure by analogy)"]}}, "ground_state": {"method": "r²SCAN", "program": "our DFT code", "energy_above_hull_meV_per_atom": 0, "magnetic_order": "none"}, "notes_on_the_results": {"notes": ["Aligned by the mean electrostatic potential, HSE06's valence-band top lies 0.62 eV below r²SCAN's, and its conduction-band bottom 0.17 eV above r²SCAN's, whose gap is 3.14 eV with the supercell's settings. Unless it is said below, a deep level stays put while those edges move, so its depth changes by that edge's shift.", "The formation energies and levels are from single points in our DFT code with r²SCAN, at the same k-point, on the structures that VASP relaxed: the perfect cell's and the defect's at charges of +1, 0 and −1. The elements' energies are our DFT code's too, as the chemical potentials are. The structures, the spins and the orbitals that decide which states count are VASP's. So are r²SCAN's own gap and band edges above.", "The level (+1/−1) takes more than one electron at once (negative U), and there the charge 0 lies 0.22 eV higher by a hydrogen-like estimate.", "At a charge of +1, it has 2 N at 1.87 Å, and 4 H atoms have moved 1.1 to 1.4 Å off their sites. At a charge of −1, it has 1 N at 2.02 Å and 2 H at 2.23 to 2.43 Å, and one N atom has moved 1.6 Å away from it.", "By these energies the crystal can't form from H₂ and N₂ at 1000 K and 1 bar (−0.71 eV for H and −1.03 eV for N), so the growth that needs the least of those gases is taken, whether or not it is the best. From its element at 0 K, whatever else that would form, it costs 0.01 eV less.", "Where Cu has a partly filled d or f shell, its levels are less sure, since r²SCAN misplaces such a shell. At a charge of −1, besides the usual starting structures, two of the structures began with this Cu in the void that it takes at a charge of +1, and one in another void that was used for the positive charges. In r²SCAN the best structure at −1 came from such a starting structure. Each new best structure was then relaxed at the charges beside its own too, and gave nothing clearly lower there. At −1, r²SCAN relaxed more than one structure, and the first was kept unless another lay over 0.05 eV lower, both with and without the size correction.", "With the Fermi level less than 1.10 eV above the valence-band top its energy is below zero, so it would form until it had pushed the Fermi level back.", "The remaining notes are on the crystal's structure and ground state.", "Learned potentials relaxed some other structures of this formula and put them higher, and DFT didn't calculate them, so one may still be lower."]}, "run_times": {"this_property": ["Our DFT code, r²SCAN single point (32 atoms, 36 k-points): 10 s on 4 vCPUs (Intel Xeon).", "Our DFT code, HSE06 single point with band energies (32 atoms, 18 k-points, bands at 2 k-points): 38 s on 16 vCPUs (AMD EPYC).", "Our DFT code, r²SCAN single point with band energies (32 atoms, 64 k-points, bands at 4 k-points): 4 s on 16 vCPUs (AMD EPYC).", "Our DFT code, r²SCAN DFPT Γ-point phonons, permittivity and Born charges with their ground state (32 atoms, 36 k-points, further k-points of its own for the field's response): 45 s on 16 vCPUs (AMD EPYC).", "pydefect, finite-size charge corrections, 15 runs: 2 to 4 s each on 4 vCPUs, summing to 38 s.", "Our DFT code, r²SCAN single point, 4 runs (1 k-point): from 32 s (129 atoms, charged cell) to 57 s (129 atoms, spin-polarised) on 4 vCPUs (Intel Xeon), summing to 2.6 min.", "Its runs, timed or not, include those on the perfect crystal, and any on an element, but not those behind its hull of competing phases."]}}